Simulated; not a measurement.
{"fragment": "CCHC", "formula": "C3H", "covered_by": "CO*, 4 in the cell, or 4.0 a nm²", "face": "Rh(111)", "about": "Part of a network of reactions for the thermal atomic layer deposition of Rh on itself. The slab was cut from the crystal at rev-vdW-DF2's lattice (a = 3.811 Å), and is 6.6 Å thick, with its lowest 50% of atoms held. In rev-vdW-DF2's tests of this slab with Cl, CO and an adatom, a finer k-mesh than the energies' moved an energy of adsorption by up to 0.01 eV (0.6%), a wider cell (where the site was the same) by 0.04 eV (2.1%), and more held layers by 0.06 eV (3.0%), where the percentages are of those energies' mean size. The clean slab has no moment in rev-vdW-DF2, but r²SCAN+rVV10 has a magnetic state that is 3 meV an atom lower, which isn't used.", "method": "Plane-wave PAW DFT in our DFT code. rev-vdW-DF2 made the structures and vibrations, from starts that learned potentials proposed, and r²SCAN+rVV10, optB88-vdW and RPBE are single points on those structures. optB88-vdW is close kin to rev-vdW-DF2, so their agreement shows little. RPBE has no dispersion, so it binds large fragments too weakly, to the slab and to each other. A star marks what is adsorbed. Energies are electronic, with no zero-point energy unless they say so. PET-MAD ran with D3 dispersion. The slab is Rh64, with its lowest 32 atoms held, in a cell of 1.01 nm² by 22.5 Å, with a dipole correction. Its k-mesh is 2×2 shifted for structures and 3×3 shifted for energies, which are extrapolated from a Gaussian smearing of 0.2 eV. Each energy had a search for lower electronic states. rev-vdW-DF2's also tested for a magnet, and the other methods have spin only where it found one. In a bond or a structure the slab's atoms are marked (s) and the layer's (l), and z is from the slab's highest atom under the layer alone. Atoms count as bonded within 1.22 times the sum of their covalent radii plus 0.1 Å, and hollows of different stacking aren't told apart. Wavenumbers are with the slab held still, so by the reduced mass the stretch of a bond to one of its atoms is too low, by up to about half where that atom is much the lighter. The layer is held still too, so the stretch of a heavy atom's bond to one of its light atoms can be several times too low. The layer's copies are spectators, and whatever the equation names is added to them. Every structure has that same count, which stay whole on the slab but are arranged anew, and its energy is taken against the layer alone, as its own search arranged it, which needn't be the lowest way. What is added can squeeze the spectators into the rest of a small cell, which can cost more than on a wide face at this coverage. Only a metal atom that is added, bare or in a complex, may bond to spectators, and not if one of its ligands is their like. Any other bond to one counts as another species, and so as another step. Whether such a layer would form, or last at a process's temperature, isn't tested here.", "the_layer_alone_in_rev-vdW-DF2": {"copies_by_their_bonds": {"C to 3 Rh": 4}}, "known_errors": ["Against 9 binding energies of H, O and small molecules on Ru, Rh and Ir, derived from measurements, the mean absolute error was 0.33 eV (29% of the mean size) in rev-vdW-DF2, 0.49 (43%) in r²SCAN+rVV10, 0.33 (29%) in optB88-vdW and 0.29 (25%) in RPBE. In rev-vdW-DF2, all of them were too strong. RPBE's error is mostly that of NH₃ and two alkanes, which it binds too weakly or not at all. In rev-vdW-DF2, 7 differences between them of over 0.2 eV (0.61 on average) were 25% off, and 100% had the right sign. So rev-vdW-DF2 missed our pass mark (0.2 eV and 25%, with differences under 50% off and 85% right in sign). Trends between faces are barely tested. No measured case had a halogen, a precursor or a large ligand, or was on Mo or a compound.", "That check is of clean faces. Among spectators only two values were checked, water's binding among O on Ru and CO's barrier to burning among O on Rh (with 0.44 of a layer, against the measured 0.5), and the mean absolute error was 0.18 eV (20% of the mean size) in rev-vdW-DF2, 0.33 (37%) in r²SCAN+rVV10, 0.18 (21%) in optB88-vdW and 0.27 (30%) in RPBE. These are too few for a pass.", "A lower arrangement may exist. A fragment that is no step's reactant has seldom had such a start.", "Of 161 random states and tops on covered faces, a search twice as long from another seed found one lower by over 0.1 eV for 29 (18%), by 1.12 eV at most, and only a higher one for 25. It found one for 1 of the 2 that had none.", "In 14 random cases with no spin in the narrower cells, VASP's r²SCAN+rVV10 gave the saddles' heights over their two ends within 0.008 eV of this program's on average (1.0% of their mean size), and 0.04 eV at worst."], "search": "The learned potential PET-MAD relaxed 56 starts, and then 32 changes to the lowest. Some were set aside, as it broke up (2 starts). Another learned potential relaxed the lowest again. DFT relaxed 5 of the proposed structures.", "reaction": "3 CH4(g) → CCHC* + 5.5 H2(g)", "its_energy_eV": {"covered": {"rev-vdW-DF2": 3.93, "r²SCAN+rVV10": 4.22, "optB88-vdW": 4.0, "RPBE": 4.94, "range": "1.01 eV, 24% of their mean size (0.29 eV without RPBE)", "signs": "agree"}, "clean": {"rev-vdW-DF2": 3.86, "r²SCAN+rVV10": 4.15, "optB88-vdW": 4.0, "RPBE": 4.9}}, "rise_from_the_clean_face_eV": {"rev-vdW-DF2": 0.08, "r²SCAN+rVV10": 0.07, "optB88-vdW": 0.0, "RPBE": 0.05, "range": "0.08 eV, of values near zero (0.08 eV without RPBE)", "signs": "too near zero to tell"}, "in_rev-vdW-DF2": {"bonded": "C to 3 Rh (×2); C to 1 Rh", "bonded_on_the_clean_face": "C to 3 Rh (×2); C to 1 Rh", "bonds_to_the_slab_Å": {"C1–Rh(s)": [1.93, 2.04, 2.08], "C2–Rh(s)": [2.16], "C4–Rh(s)": [1.95, 2.04, 2.06]}, "own_bonds_Å": {"C1–C2": 1.45, "C2–H3": 1.1, "C2–C4": 1.45}, "bader_charge_e": -0.51, "bader_charges_e": {"C1": -0.3, "C2": -0.04, "H3": 0.12, "C4": -0.3}, "work_function_eV": {"the_layer_alone": 6.57, "with_it": 6.11}, "wavenumbers_cm-1": "305 306 426 466 494 530 628 825 1042 1131 1174 3044", "to_the_nearest_spectators_Å": ["C1–C(l) 3.01", "C4–C(l) 3.34", "H3–O(l) 3.96"], "structure_Å": "C1 0.00 0.00 1.25; C2 -1.18 -0.42 1.98; H3 -1.17 -1.12 2.82; C4 -2.38 -0.01 1.27; Rh(s) -1.21 -1.01 -0.10; Rh(s) 1.49 -0.89 0.19; Rh(s) 0.17 1.46 -0.01; Rh(s) -2.54 1.46 -0.01; Rh(s) -3.87 -0.89 0.19; C(l) 1.54 -2.58 1.44; C(l) -5.22 -1.74 1.48; O(l) -2.52 -4.83 2.55"}, "run_times": ["a search for a fragment's layers with the learned potential PET-MAD (104 atoms): 1,546 s on 16 vCPUs (AMD EPYC).", "anneals by molecular dynamics, and relaxations with a learned potential, and not DFT (72 atoms): 79 s on one shared H100.", "relaxations with a learned potential, and not DFT, 2 runs (72 to 76 atoms): 1 to 3 s each on one shared H100.", "rev-vdW-DF2 relaxation of a slab in our DFT code, 10 runs (72 to 76 atoms): 45 to 425 s each on 16 vCPUs (AMD EPYC, Intel Xeon).", "rev-vdW-DF2 single point on a slab in our DFT code, with a search for lower electronic states, 4 runs (72 to 76 atoms): 38 to 305 s each on 16 vCPUs (AMD EPYC, Intel Xeon).", "a search for a fragment's poses with the learned potential PET-MAD (68 atoms): 337 s on 16 vCPUs (AMD EPYC).", "a search for a fragment's poses among spectators with the learned potential PET-MAD (76 atoms): 169 s on 16 vCPUs (AMD EPYC).", "r²SCAN+rVV10 single point on a slab in our DFT code, with a search for lower electronic states, 2 runs (72 to 76 atoms): 355 to 433 s each on 16 vCPUs (Intel Xeon).", "optB88-vdW single point on a slab in our DFT code, with a search for lower electronic states, 2 runs (72 to 76 atoms): 50 to 73 s each on 16 vCPUs (AMD EPYC, Intel Xeon).", "RPBE single point on a slab in our DFT code, with a search for lower electronic states, 2 runs (72 to 76 atoms): 60 to 69 s each on 16 vCPUs (Intel Xeon).", "rev-vdW-DF2 force constants of an adsorbate by finite differences in our DFT code (76 atoms): 300 s on 16 vCPUs (AMD EPYC)."]}